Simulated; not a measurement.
{"material": "Al0.75Sc0.25N with Ga on 8.33% of the cation sites, as a (0001) film at -2% biaxial strain", "series": ["Al0.75Sc0.25N with 4 X on cation sites, in a cell of 48 formula units, as a film at -2% strain: the element X changes", "Al0.75Sc0.25N with 4 Ga on cation sites, in a cell of 48 formula units, as a film: the strain changes", "Al0.75Sc0.25N with n Ga on cation sites, in a cell of 48 formula units, as a film at -2% strain: the number n changes"], "method": "Plane-wave PAW DFT in our DFT code, with static nuclei, in a neutral periodic cell of 48 formula units, Al32Sc12Ga4N48. Structures were searched with the learned potential PET-MAD, which also proposed the steps, and relaxed on r²SCAN+rVV10's forces at the k-point (¼, ¼, ¼). Values in r²SCAN, PBEsol and LDA are each relaxed again in that functional, on its own lattice, and HSE06's are single points on the r²SCAN+rVV10 structures. Energies, gaps and charges are taken on four k-points that include Γ, after a search for lower electronic states, which also tries spin in the main method, and in the others if the gap is narrow. A gap is between the last filled and the first empty level there, a defect's included. The smooth cutoff is centred at 570 eV, or 510 eV in HSE06. The film is a bulk cell with no surfaces, whose plane is held at this strain from the same composition's stress-free wurtzite phase (positive is tensile). Its height is free. The cations are in one fixed quasi-random arrangement. Coordinations are Hoppe's effective ones, with their weighted bond lengths. The dopants' and vacancies' sites aren't searched again in the reversed state, so it can differ in energy. Uniform reversal is a climbing elastic band on which the columns of atoms along c are held in step. The atoms are otherwise free. A barrier is its top over the starting state. That top wasn't tested for a second unstable direction, so a lower way may lie beside it. The polarisation is half the charge that a reversal moves along c, by Berry phases. Those phases, and the images' and the reversed state's energies, are at (¼, ¼, ¼). The steepest slope is the field along c at which the band's own path would run downhill throughout. Nothing is relaxed in a field, so it only estimates the intrinsic coercive field. Real films switch by nuclei and moving walls, at lower fields. The free path holds no atoms, and its barrier depends on the cell's size. It was searched with PET-MAD, on which its way between the saddles rests. The other methods have only the saddle that is highest in the main one.", "known_errors": ["The checks against measurements give mean differences, for r²SCAN+rVV10 unless another method is named. Our marks were set beforehand. A value's is in brackets, and changes between compositions or stresses have to be within 50% of their size, with 80% going the right way.", "The polarisation, against the remanent one of AlScN, AlBN, AlYN, AlGdN, GaScN and ZnMgO films: 7% off on 15 values (mark 10%); the changes are 37% off; 6 of 6 go the right way. This met our marks.", "The steepest slope of a uniform reversal's energy against its polarisation, in stress-free cells, against alloy films' coercive fields: 4.0 times as large on 9 values (mark 50%). This missed our marks. In clamped AlScN it's 6 times. Films switch by nuclei and moving walls.", "That slope's relative changes, against those of coercive fields: the changes are 39% off; 12 of 14 go the right way. This met our marks.", "Barriers have no measured values. Other dopants weren't checked, nor the effects of vacancies.", "VASP's r²SCAN+rVV10 differs by 1% on 6 barriers (of 228 meV per formula unit on average).", "In undoped crystals, on 24 barriers (of 409 meV per formula unit on average), the differences from the RPA are 3% for r²SCAN+rVV10, 4% for r²SCAN, 8% for PBEsol, 4% for LDA and 2% for HSE06.", "The free path is searched twice, the second time harder, and the lower sound one is kept. ", "Our DFT code warns that the Berry phases' mesh is coarse, but 2×2×4 k-points changed 7 polarisations by 0.2% at most.", "Another quasi-random arrangement of the dopants changed 12 uniform barriers by 4% on average, and 19 meV per formula unit at most."], "starting_state": {"r²SCAN+rVV10": {"a_A": 3.159, "c_A": 5.122, "c_over_a": 1.621, "mean_u": 0.381, "least_and_most_buckling_of_a_column_A": [0.42, 0.69], "volume_per_cation_site_A3": 22.13, "by_element": {"Al": {"coordination": 4.0, "bond_A": 1.886, "bader_charge_e": 2.5}, "Ga": {"coordination": 4.0, "bond_A": 1.941, "bader_charge_e": 1.64}, "Sc": {"coordination": 4.0, "bond_A": 2.054, "bader_charge_e": 1.87}, "N": {"coordination": 3.8, "bond_A": 1.918, "bader_charge_e": -2.27}}, "mean_stress_in_the_plane_GPa": -7.5}, "gap_eV": {"r²SCAN+rVV10": 4.07, "HSE06": 4.97}}, "uniform_reversal": {"by the layered hexagonal structure": {"motion": "Each buckled layer flattens, and buckles the other way.", "barrier_meV_per_formula_unit": {"r²SCAN+rVV10": 463.5, "r²SCAN": 468.7, "PBEsol": 420.0, "LDA": 426.2, "HSE06": 460.2}, "polarisation_uC_per_cm2": {"r²SCAN+rVV10": 129.6, "r²SCAN": 129.4, "PBEsol": 128.9, "LDA": 130.8}, "steepest_slope_as_a_field_there_and_back_MV_per_cm": {"r²SCAN+rVV10": [36.7, 36.1], "r²SCAN": [36.9, 36.3], "PBEsol": [33.5, 33.0], "LDA": [34.8, 34.3]}, "reversed_state's_energy_meV_per_formula_unit": {"r²SCAN+rVV10": 5.6, "r²SCAN": 5.5, "PBEsol": 4.6, "LDA": 4.8}, "r²SCAN+rVV10": {"anions'_mean_travel_against_the_cations_A": 1.221, "effective_charge_of_an_anion_over_that_travel_e": -2.93, "images": {"charge_switched_uC_per_cm2": [0.0, 6.4, 17.5, 36.1, 62.7, 94.7, 129.6, 165.1, 197.5, 222.7, 240.9, 252.5, 259.1], "energy_meV_per_formula_unit": [0.0, 17.2, 69.1, 160.5, 290.2, 412.6, 463.2, 410.7, 285.8, 164.1, 76.0, 23.2, 5.6], "largest_force_left_eV_per_A": 0.03}}, "top": {"r²SCAN+rVV10": {"a_A": 3.159, "c_A": 4.627, "c_over_a": 1.465, "mean_u": 0.5002, "least_and_most_buckling_of_a_column_A": [-0.01, 0.01], "volume_per_cation_site_A3": 19.99, "by_element": {"Al": {"coordination": 3.2, "bond_A": 1.793, "bader_charge_e": 2.52}, "Ga": {"coordination": 3.1, "bond_A": 1.814, "bader_charge_e": 1.7}, "Sc": {"coordination": 4.0, "bond_A": 1.998, "bader_charge_e": 1.84}, "N": {"coordination": 3.1, "bond_A": 1.828, "bader_charge_e": -2.28}}, "mean_stress_in_the_plane_GPa": -42.2}, "gap_eV": {"r²SCAN+rVV10": 2.24, "HSE06": 3.02}}}}, "lowest_free_path_found": {"search": "PET-MAD relaxed 10 paths, towards 1 reversed state. The one that was kept, by its r²SCAN+rVV10 top, began as the route by the layered hexagonal structure, taken by single columns. It has 20 high summits in PET-MAD, of which r²SCAN+rVV10 refined 1.", "barrier_meV_per_formula_unit": {"r²SCAN+rVV10": 87.0, "r²SCAN": 81.4, "PBEsol": 84.3, "LDA": 89.6, "HSE06": 79.8}, "r²SCAN+rVV10": {"barrier_eV_per_cell": 4.18, "barrier_over_the_lowest_uniform_one": 0.19, "columns_at_the_top": {"under a fifth of the way": 10, "on their way": 1, "over four fifths of the way": 13}}, "top": {"r²SCAN+rVV10": {"a_A": 3.159, "c_A": 5.276, "c_over_a": 1.67, "mean_u": 0.5154, "least_and_most_buckling_of_a_column_A": [-0.73, 0.74], "volume_per_cation_site_A3": 22.8, "by_element": {"Al": {"coordination": 3.9, "bond_A": 1.881, "bader_charge_e": 2.5}, "Ga": {"coordination": 4.0, "bond_A": 1.938, "bader_charge_e": 1.65}, "Sc": {"coordination": 4.0, "bond_A": 2.052, "bader_charge_e": 1.88}, "N": {"coordination": 3.8, "bond_A": 1.915, "bader_charge_e": -2.27}}, "mean_stress_in_the_plane_GPa": -6.5}, "gap_eV": {"r²SCAN+rVV10": 3.61, "HSE06": 4.38}}}, "changes": {"from": "Al0.75Sc0.25N with Ga on 8.33% of the cation sites, as a (0001) film at 0% biaxial strain", "the barrier to uniform reversal by the layered hexagonal structure, in meV per formula unit": {"r²SCAN+rVV10": 156.0, "r²SCAN": 152.8, "PBEsol": 152.6, "LDA": 159.2, "HSE06": 153.3, "methods_agree_on_the_sign": "yes"}, "the barrier on the lowest free path found, in meV per formula unit": {"r²SCAN+rVV10": 10.1, "r²SCAN": 7.1, "PBEsol": 10.8, "LDA": 13.5, "HSE06": 5.9, "methods_agree_on_the_sign": "yes"}, "the polarisation that reverses by the layered hexagonal structure, in μC/cm²": {"r²SCAN+rVV10": 11.4, "r²SCAN": 11.0, "PBEsol": 11.8, "LDA": 12.4, "methods_agree_on_the_sign": "yes"}}, "r²SCAN+rVV10_structure_at_the_top_by_the_layered_hexagonal_structure": {"cell_A": [[9.477, 0.0, 0.0], [0.0, 10.943, 0.0], [0.0, 0.0, 9.253]], "fractional_positions": {"Al": "0.9964 0.0092 0.9728; 0.1551 0.2556 0.9706; 0.9995 0.1650 0.2302; 0.1651 0.4118 0.2260; 0.9965 0.0014 0.4675; 0.1577 0.2498 0.4689; 0.9906 0.1663 0.7095; 0.0000 0.4969 0.9695; 0.1639 0.9244 0.2190; 0.9946 0.5023 0.4690; 0.1599 0.7518 0.4712; 0.9932 0.6675 0.7173; 0.1593 0.9199 0.7214; 0.3287 0.1720 0.2197; 0.5001 0.4069 0.2274; 0.5058 0.2458 0.4745; 0.3304 0.4946 0.9697; 0.5017 0.7414 0.9661; 0.5003 0.9224 0.2247; 0.5044 0.7500 0.4737; 0.5062 0.9154 0.7156; 0.8372 0.2501 0.9772; 0.6665 0.1604 0.2223; 0.6719 0.9986 0.4707; 0.8299 0.2484 0.4635; 0.6737 0.1597 0.7213; 0.8351 0.7496 0.9653; 0.8385 0.9214 0.2296; 0.6731 0.5012 0.4687; 0.8359 0.7523 0.4740; 0.6765 0.6729 0.7133; 0.8389 0.9180 0.7107", "Ga": "0.1568 0.4168 0.7122; 0.0019 0.6708 0.2207; 0.8371 0.4128 0.7163; 0.6742 0.5043 0.9718", "Sc": "0.1567 0.7512 0.9697; 0.3338 0.0015 0.9708; 0.5047 0.2527 0.9732; 0.3329 0.9994 0.4694; 0.3257 0.1697 0.7207; 0.5125 0.4177 0.7183; 0.3317 0.6623 0.2203; 0.3317 0.4928 0.4702; 0.3310 0.6717 0.7192; 0.6750 0.9905 0.9705; 0.8359 0.4142 0.2223; 0.6692 0.6712 0.2236", "N": "0.0002 0.0039 0.2244; 0.1613 0.2475 0.2236; 0.9956 0.1650 0.4686; 0.1480 0.4110 0.4588; 0.9986 0.0048 0.7159; 0.1444 0.2537 0.7166; 0.9970 0.1705 0.9714; 0.1643 0.4181 0.9795; 0.0134 0.5070 0.2187; 0.1614 0.7624 0.2163; 0.9991 0.6656 0.4806; 0.1526 0.9134 0.4677; 0.9966 0.5043 0.7196; 0.1496 0.7581 0.7245; 0.9835 0.6558 0.9572; 0.1539 0.9276 0.9726; 0.3334 0.0059 0.2232; 0.5008 0.2428 0.2201; 0.3308 0.1825 0.4746; 0.5174 0.4081 0.4777; 0.3334 0.9865 0.7182; 0.5142 0.2396 0.7264; 0.3178 0.1794 0.9665; 0.5023 0.4301 0.9677; 0.3348 0.4802 0.2276; 0.4963 0.7631 0.2261; 0.3308 0.6779 0.4716; 0.5141 0.9130 0.4738; 0.3252 0.4927 0.7134; 0.5153 0.7526 0.7135; 0.3399 0.6577 0.9691; 0.4997 0.9004 0.9665; 0.6690 0.9964 0.2208; 0.8318 0.2357 0.2292; 0.6671 0.1615 0.4673; 0.8351 0.4144 0.4623; 0.6725 0.9968 0.7206; 0.8296 0.2473 0.7114; 0.6820 0.1666 0.9758; 0.8373 0.4126 0.9765; 0.6539 0.4942 0.2318; 0.8451 0.7612 0.2296; 0.6703 0.6674 0.4669; 0.8349 0.9179 0.4712; 0.6857 0.5130 0.7092; 0.8354 0.7561 0.7096; 0.6711 0.6714 0.9704; 0.8536 0.9078 0.9691"}}, "run_times": ["one route's r²SCAN+rVV10 relaxations and elastic bands in our DFT code, with starts and steps from PET-MAD (96 atoms): 541 s on 8 vCPUs (AMD EPYC).", "a search for paths with PET-MAD, and its r²SCAN+rVV10 saddles in our DFT code, 2 runs (96 atoms): 3,658 to 9,586 s each on 16 vCPUs (Intel Xeon).", "r²SCAN+rVV10 single points in our DFT code, with a search for lower electronic states and Bader charges (96 atoms): 375 s on 8 vCPUs (AMD EPYC).", "the phases, bands and saddle relaxed again in r²SCAN, in our DFT code, with steps from PET-MAD (96 atoms): 718 s on 8 vCPUs (Intel Xeon).", "r²SCAN single points in our DFT code, with a search for lower electronic states (96 atoms): 461 s on 8 vCPUs (Intel Xeon).", "the phases, bands and saddle relaxed again in PBEsol, in our DFT code, with steps from PET-MAD (96 atoms): 309 s on 8 vCPUs (Intel Xeon).", "PBEsol single points in our DFT code, with a search for lower electronic states (96 atoms): 58 s on 8 vCPUs (Intel Xeon).", "the phases, bands and saddle relaxed again in LDA, in our DFT code, with steps from PET-MAD (96 atoms): 1,495 s on 8 vCPUs (Intel Xeon).", "LDA single points in our DFT code, with a search for lower electronic states (96 atoms): 89 s on 8 vCPUs (Intel Xeon).", "HSE06 single points in our DFT code, with a search for lower electronic states (96 atoms): 25 s on one H100.", "r²SCAN+rVV10 single points in our DFT code, with a search for lower electronic states and Berry phases (96 atoms): 541 s on 8 vCPUs (Intel Xeon).", "r²SCAN single points in our DFT code, with a search for lower electronic states and Berry phases (96 atoms): 376 s on 8 vCPUs (AMD EPYC 9755).", "PBEsol single points in our DFT code, with a search for lower electronic states and Berry phases (96 atoms): 184 s on 8 vCPUs (AMD EPYC).", "LDA single points in our DFT code, with a search for lower electronic states and Berry phases (96 atoms): 171 s on 8 vCPUs (Intel Xeon)."]}